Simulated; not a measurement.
{"formula": "W10O29", "space_group": "P2/m", "property": "relaxed structure and ground state", "method": {"name": "SCAN", "program": "VASP 6.6.1", "in_general": "The crystal is relaxed with density functional theory in VASP, a plane-wave PAW code, using SCAN, a meta-GGA functional, with spin. DFT starts from a learned potential's guess (PET-MAD or PET-OMat) where that lies near the starting structure, and from the starting structure too where the guess goes far. A few collinear magnetic orders are tried wherever a moment survives, and the relaxation keeps the starting symmetry unless such an order lowers it. All this is at 0 K, for perfectly ordered crystals, without zero-point energy, spin–orbit coupling, a Hubbard U or long-range dispersion forces. VASP gives the energies, forces and stresses, and our own optimiser moves the atoms and the cell, with the stress corrected for the finite cutoff."}, "caution": "Some of these results are doubtful; see the notes after them.", "structure": {"cell": {"a": 12.148, "b": 3.756, "c": 23.621, "beta": 94.95}, "sites": [["W", "2m", 0.0105, 0, 0.8243], ["W", "2m", 0.1159, 0, 0.3292], ["W", "2m", 0.1421, 0, 0.9737], ["W", "2m", 0.1756, 0, 0.6191], ["W", "2m", 0.2365, 0, 0.4854], ["W", "2m", 0.278, 0, 0.1222], ["W", "2m", 0.3025, 0, 0.7737], ["W", "2m", 0.4034, 0, 0.2749], ["W", "2m", 0.4307, 0, 0.9259], ["W", "2m", 0.4749, 0, 0.5683], ["O", "1a", 0, 0, 0], ["O", "1d", 0.5, 0, 0], ["O", "2m", 0.0388, 0, 0.6383], ["O", "2m", 0.051, 0, 0.2588], ["O", "2m", 0.0809, 0, 0.8957], ["O", "2m", 0.1273, 0, 0.5314], ["O", "2m", 0.1253, 0, 0.1532], ["O", "2m", 0.1636, 0, 0.7908], ["O", "2m", 0.1708, 0, 0.416], ["O", "2m", 0.2108, 0, 0.0502], ["O", "2m", 0.2516, 0, 0.6867], ["O", "2m", 0.2553, 0, 0.3129], ["O", "2m", 0.291, 0, 0.9484], ["O", "2m", 0.3229, 0, 0.5735], ["O", "2m", 0.3337, 0, 0.2059], ["O", "2m", 0.3679, 0, 0.8448], ["O", "2m", 0.4018, 0, 0.4785], ["O", "2m", 0.4178, 0, 0.103], ["O", "2m", 0.4591, 0, 0.7437], ["O", "2m", 0.4669, 0, 0.3615], ["O", "2n", 0.0224, 0.5, 0.8171], ["O", "2n", 0.1057, 0.5, 0.3389], ["O", "2n", 0.1447, 0.5, 0.9729], ["O", "2n", 0.1842, 0.5, 0.6093], ["O", "2n", 0.255, 0.5, 0.4881], ["O", "2n", 0.2681, 0.5, 0.1285], ["O", "2n", 0.3131, 0.5, 0.7647], ["O", "2n", 0.3943, 0.5, 0.2853], ["O", "2n", 0.4381, 0.5, 0.9221], ["O", "2n", 0.4745, 0.5, 0.5619]], "relaxed_in": "SCAN", "starting_structure": "a measured one from the Crystallography Open Database", "before_relaxation": {"space_group": "P2/m", "cell": {"a": 12.1, "b": 3.78, "c": 23.4, "beta": 95}, "sites": [["W", "2m", 0.019, 0, 0.822], ["W", "2m", 0.11, 0, 0.331], ["W", "2m", 0.147, 0, 0.974], ["W", "2m", 0.178, 0, 0.618], ["W", "2m", 0.24, 0, 0.483], ["W", "2m", 0.273, 0, 0.128], ["W", "2m", 0.308, 0, 0.771], ["W", "2m", 0.403, 0, 0.28], ["W", "2m", 0.437, 0, 0.923], ["W", "2m", 0.47, 0, 0.568], ["O", "1a", 0, 0, 0], ["O", "1d", 0.5, 0, 0], ["O", "2m", 0.034, 0, 0.643], ["O", "2m", 0.046, 0, 0.255], ["O", "2m", 0.083, 0, 0.898], ["O", "2m", 0.105, 0, 0.525], ["O", "2m", 0.127, 0, 0.153], ["O", "2m", 0.163, 0, 0.796], ["O", "2m", 0.175, 0, 0.407], ["O", "2m", 0.21, 0, 0.051], ["O", "2m", 0.243, 0, 0.694], ["O", "2m", 0.257, 0, 0.306], ["O", "2m", 0.292, 0, 0.948], ["O", "2m", 0.313, 0, 0.578], ["O", "2m", 0.338, 0, 0.204], ["O", "2m", 0.372, 0, 0.847], ["O", "2m", 0.4, 0, 0.474], ["O", "2m", 0.418, 0, 0.103], ["O", "2m", 0.452, 0, 0.745], ["O", "2m", 0.467, 0, 0.356], ["O", "2n", 0.019, 0.5, 0.822], ["O", "2n", 0.11, 0.5, 0.331], ["O", "2n", 0.147, 0.5, 0.974], ["O", "2n", 0.178, 0.5, 0.618], ["O", "2n", 0.24, 0.5, 0.483], ["O", "2n", 0.273, 0.5, 0.128], ["O", "2n", 0.308, 0.5, 0.771], ["O", "2n", 0.403, 0.5, 0.28], ["O", "2n", 0.437, 0.5, 0.923], ["O", "2n", 0.47, 0.5, 0.568]]}}, "values": {"volume_Å3_per_atom": 13.77, "density_g_per_cm3": 7.12, "formation_energy_eV_per_atom": -2.272, "band_gap_eV": 0.0, "magnetic_order": "none"}, "measured": ["Measured at an unlisted temperature: a = 12.100 Å, b = 3.780 Å, c = 23.400 Å and β = 95.00° (Arkiv foer Kemi 1, 513, 1949; COD 1538317). The relaxed volume is 0.7% larger. In the measured cell, the relaxed fractional coordinates put every atom within 0.30 Å of its measured place. One W atom's nearest neighbours in the measured crystal include O at 1.88 Å, and in the relaxed one those two lie 2.12 Å apart, while another O has come from 1.90 to 1.76 Å."], "notes_on_the_results": {"notes": ["Relaxed W₁₀O₂₉: space group P2/m, 78 atoms in the primitive cell, 13.77 Å³ per atom, 7.12 g/cm³", "Neighbours: W1, W2, W3, W6, W7, W8 and W9 have 6 O at 1.76 to 2.12 Å [WO₆ octahedron, uneven bonds, angles 81 to 99°]. W4 and W5 have 6 O at 1.76 to 2.25 Å [WO₆ octahedron, uneven bonds, angles 71 to 107°]. W10 has 6 O (5 at 1.75 to 1.94 and 1 at 2.23 Å) [WO₆ octahedron, uneven bonds, angles 74 to 106°]. O1, O2, O5, O10, O13, O16, O21, O22, O23, O24, O25, O26, O27, O28, O29 and O30 have 2 W at 1.79 to 2.00 Å (163 to 180° apart). O3, O4, O7, O8, O9, O11, O12, O15, O18, O19 and O20 have 2 W (1 at 1.75 to 1.79 and 1 at 2.02 to 2.12 Å) (166 to 177° apart). O6 has 2 W at 1.78 and 2.11 Å (116° apart). O14 has 3 W (1 at 1.86, 1 at 2.17 and 1 at 2.25 Å). O17 has 3 W (1 at 1.94, 1 at 2.03 and 1 at 2.23 Å). The shortest W–W distance is 3.31 Å.", "This relaxation began from a learned potential's guess, far from the starting structure, from which the calculation couldn't be completed.", "Formation energy: −2.272 eV per atom, from bcc W (space group Im-3m) and O₂ molecules.", "Magnetism: no moments. No lower state came from starting with parallel or opposed spins. A doubled cell would be over our limit of 80 atoms, and so spins that are one cell apart couldn't be opposed, as in W–W pairs at 3.76 Å. Moments that survive only when those are opposed would have been missed.", "Band gap (SCAN): none, so it is a metal. Its Fermi level lies about 0.7 eV above a gap of about 1.3 eV, with 4 electrons between them for every 78 atoms. The density of states at the Fermi level, averaged over about 0.1 eV, is 0.11 per eV per atom."]}, "run_times": {"this_calculation": ["The learned potential PET-MAD, first guess at the structure, which DFT may not use (78 atoms): 38 s on 4 vCPUs (AMD EPYC).", "VASP, SCAN single point, 5 runs (78 atoms, light settings): from 79 min (21 k-points, spin-polarised) to 4.9 h (8 k-points, spin-polarised) on 16 vCPUs, summing to 18 h.", "VASP, SCAN single point (78 atoms, 54 k-points): 77 min on 32 vCPUs (Intel Xeon).", "The learned potential PET-OMat, finite-difference Hessian to precondition DFT's relaxation (78 atoms): 49 s on 4 vCPUs (AMD EPYC).", "VASP, SCAN relaxation (78 atoms, 20 k-points, 19 steps): 7.4 h on 32 vCPUs (Intel Xeon).", "VASP, SCAN single point, unfinished, 5 runs (78 atoms, spin-polarised, light settings): from 6.0 h (8 k-points) to 6.0 h (21 k-points) on 16 vCPUs (AMD EPYC), summing to 30 h.", "VASP, SCAN single point, with its SCF unconverged (78 atoms, 21 k-points, light settings): 5.2 h on 16 vCPUs (Intel Xeon).", "VASP, check of an input that wasn't run, unfinished: 3 s on 16 vCPUs (AMD EPYC).", "VASP, SCAN single point with band energies (78 atoms, 48 k-points, bands at 55 k-points): 2.1 h on 32 vCPUs (AMD EPYC).", "Together these used 1200 vCPU-hours."]}}